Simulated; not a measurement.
{"property": "adsorption energy", "adsorbate": "SiI4", "adsorbate_name": "silicon tetraiodide", "adsorbate_formula": "I4Si", "surface": "bare CoSi₂(111), ending in a Si–Co–Si trilayer", "series": ["Adsorption of the compounds SiX4 on bare CoSi₂(111), ending in a Si–Co–Si trilayer, changing the ligands", "Adsorption of the compounds MI4 on bare CoSi₂(111), ending in a Si–Co–Si trilayer, changing the central atom M", "Adsorption of SiI4 on bare silicides and aluminides, changing the compound"], "definition": "The energy of the slab with one adsorbate, less those of the relaxed clean slab and the free adsorbate, so that a negative one means binding. It has no zero-point, thermal or spin–orbit term.", "method": "Plane-wave PAW DFT, with a dipole correction and Gaussian smearing of 0.2 eV, extrapolated to none. r²SCAN+rVV10 relaxed the slabs at a cutoff of 570 eV with a shifted 3×3 mesh. rev-vdW-DF2 and vdW-DF2 each relaxed the lowest structure and its references again, with no search of its own (so a looser form may be lower in it) and with the slab scaled to its own lattice, at 510 eV (570 for vdW-DF2). The free adsorbate is in a box, at Γ with 0.01 eV of smearing. The DFT code's cutoffs are the middle of a smooth edge, and its single points have its search for lower electronic states. The slab's runs have no spin.", "slab": "The slab was cut from the bulk crystal, with 3 Si–Co–Si trilayers. The lowest is held at the bulk's places. Its cell has 54 Si and 27 Co, and one adsorbate on one side, which is 0.91 per nm².", "search": "The learned potential PET-MAD with D3 and another learned potential proposed poses from 208 starts and 48 further moves. DFT took a few steps in 12 trials, and went on to relax 5. The search was for the whole molecule, and didn't look for its reactions, whose products may lie much lower. Starts were put in contact, so a barrier may lie between the gas and a structure here.", "known_errors": "This sort of face wasn't checked against measurements. On others r²SCAN+rVV10 mostly bound small adsorbates too strongly, with mean errors of 23% for atoms, radicals and CO on bare metals, 31% for other molecules there and 41% on bare conducting compounds. Against the RPA on its own structures, on Cu, Ru, Mo and TiN, r²SCAN+rVV10 bound molecules more strongly by 0.42 eV on average (44%, in 38 cases), and atoms and radicals by 0.45 eV (12%, in 17). rev-vdW-DF2 did so by 21% and 13%. In 70 random cases, two searches that were at least as thorough as this one differed by over 0.05 eV in five (by up to 1.2 eV, or about 50%), and in a sixth only one of them found a minimum with the molecule whole. So a lower structure is missed in a few per cent or more. In 25 cases, 1.3 to 2 times the area moved the energy by 0.02 eV on average (1%), and 0.19 at most. On ten metallic faces two more held layers moved CO's and O's energies by 0.06 eV on average (2%), and by 0.13 at most.", "adsorption_energy_eV": {"r²SCAN+rVV10": -1.63, "rev-vdW-DF2": -1.46, "vdW-DF2": null}, "why_null": {"vdW-DF2": "It didn't keep this form in that functional. It is split into I3Si (bonded to the surface's Si) and I (bonded to the surface's Co and Si). Within the adsorbate 1 I–Si bond opened."}, "agreement": "The 2 functionals agree on the sign. They span 0.17 eV, or 10% of r²SCAN+rVV10's value.", "lower_product_from_another_start": {"about": "So in r²SCAN+rVV10 the whole adsorbate is at best metastable. The barrier to this wasn't calculated and may be high, and other products may lie lower.", "binding": "It is split into I2Si (bonded to the surface's Co and Si) and 2 × I (bonded to the surface's Co and Si). Within the adsorbate 2 I–Si bonds opened.", "energy_from_the_same_zero_eV": {"r²SCAN+rVV10": -3.36, "rev-vdW-DF2": -2.87, "vdW-DF2": -1.51}}, "log10_of_the_desorption_rate_per_s": {"about": "Only an estimate, which takes the binding energy for the barrier. Its prefactor of 1e16 per second is assumed, and could be off by two or three powers of ten. Each 0.1 eV of error in the energy is about another, and r²SCAN+rVV10 mostly binds too strongly, so the true rate is probably higher, and may lie outside the range. A reaction may come first.", "150 °C": {"r²SCAN+rVV10": -3, "range_over_the_functionals": [-3, -1]}, "300 °C": {"r²SCAN+rVV10": 2, "range_over_the_functionals": [2, 3]}}, "in_r²SCAN+rVV10": {"geometry": {"about": "A bond here is a distance within 0.4 Å of the sum of two covalent radii, or 0.3 Å with H.", "binding": "1 of its I is bonded to 1 Co of the surface; 2 of its I are each bonded to 1 Co and 1 Si of the surface; its Si is bonded to 1 Si of the surface.", "bonds_to_the_surface": {"adsorbate I (which had bonds to 1 Si) to surface Co": {"ang": [2.71, 2.76, 2.78], "bond_index_ICOBI": [0.2, 0.18, 0.17]}, "adsorbate Si (which had bonds to 4 I) to surface Si": {"ang": [2.43], "bond_index_ICOBI": [0.66]}, "adsorbate I (which had bonds to 1 Si) to surface Si": {"ang": [2.71, 2.72], "bond_index_ICOBI": [0.45, 0.44]}}, "height_of_its_lowest_I_over_the_outermost_Si_ang": 2.17, "its_most_changed_bonds_free_and_adsorbed_ang": {"I–Si": [[2.438, 2.81], [2.438, 2.798], [2.438, 2.604], [2.438, 2.519]]}, "largest_move_in_the_slab_but_for_H_ang": {"Co": 0.23}, "shortest_distance_to_its_periodic_images_ang": 5.94}, "parts_of_the_energy_eV": {"straining_the_slab": 0.62, "straining_the_adsorbate": 1.97, "between_its_periodic_images_without_the_slab": -0.01, "joining_the_two_in_those_shapes": -4.21}, "rVV10's_term_within_the_whole_eV": -0.82, "bader_charges_e": {"net_on_the_adsorbate's_atoms": -0.46, "at_its_closest_bonds_before_and_after": {"surface Co": [-1.02, -0.73], "adsorbate Si (which had bonds to 4 I)": [2.04, 0.83], "adsorbate I (which had bonds to 1 Si)": [-0.51, -0.28], "surface Si": [0.41, 0.46]}}, "dipole_of_the_free_adsorbate_debye": 0.02, "work_function_clean_and_covered_eV": [5.33, 4.61], "d_band_centre_of_the_clean_site_from_the_fermi_level_eV": {"Co": -1.28}, "vibrations": {"about": "Harmonic and unscaled. The slab is fixed but for atoms bonded to the adsorbate (unless 6.5 or more times as heavy as their partner), so some modes are partly the slab's. The zero-point change is with all of it fixed. The adsorbed list has only modes with over 12% of their kinetic energy on the adsorbate, so it may lack the Co–I and I–Si stretching against the surface, in which mostly the slab's lighter atom moves. Modes against the surface are rough, and those under 100 cm⁻¹ aren't listed.", "free_per_cm": [404, 402, 402, 168], "adsorbed_per_cm": [414, 292, 248, 242, 143], "change_of_zero_point_energy_on_adsorption_eV": -0.02}, "other_relaxed_structures": [{"binding": "No atom of it is within bonding distance of the surface, and it has no ordinary hydrogen bond.", "energy_from_the_same_zero_eV": -0.71}], "structure": {"about": "In Å, from the slab's nearest atom, with z along the outward normal.", "cell_ang": [[11.259, 0.0, 0.0], [-5.629, 9.75, 0.0], [0.0, 0.0, 29.0]], "adsorbate": ["Si 0.03 0.00 2.43", "I -2.04 1.88 2.16", "I 0.63 -2.72 2.17", "I 2.28 1.30 2.30", "I -0.31 -0.19 4.92"], "nearest_atoms_of_the_slab": ["Si 0.00 0.00 0.00", "Co 1.95 1.12 -0.38", "Si 2.05 -3.29 -0.07", "Si -1.83 3.42 -0.07", "Co -1.87 1.15 -0.49", "Co 0.06 -2.19 -0.50", "Si 3.92 -0.04 -0.01", "Si 1.92 3.42 -0.01", "Si -3.80 -0.03 0.00", "Si -1.93 -3.28 0.00"]}}, "as_the_other_functionals_relaxed_it": {"rev-vdW-DF2": {"lattice_longer_by_percent": 0.8, "bond_from_its_I_to_Co_ang": 2.72}}, "orbital_levels_from_the_vacuum_eV": {"about": "An empty level within 1.2 eV of the vacuum is left out.", "r²SCAN+rVV10": {"free_adsorbate": {"highest_filled": -6.88, "lowest_empty": -3.25}}}, "runs_below": "They are those on the slab with its adsorbate, and any that ran out of memory. The references' had like inputs, and are left out with their warnings. The first steps were stopped after six on purpose, which the DFT code can call a failure.", "run_times": ["relaxations with a learned potential, and not DFT (86 atoms): 19 s on one shared H100.", "search for poses with the learned potential PET-MAD-S 1.6.0 and D3 (86 atoms): 1,131 s on 16 vCPUs (AMD EPYC).", "r²SCAN+rVV10 first steps from several poses in the DFT code, 4 runs (86 atoms): 547 to 2,217 s each on 8 vCPUs (AMD EPYC, Intel Xeon).", "r²SCAN+rVV10 relaxation, 2 runs (86 atoms): 320 to 344 s each on 8 vCPUs (AMD EPYC, Intel Xeon).", "r²SCAN+rVV10 forces at displaced structures, for vibrations, in the DFT code (86 atoms): 10,538 s on 8 vCPUs (Intel Xeon).", "r²SCAN+rVV10 single point, 3 runs (86 atoms): 408 to 1,520 s each on 8 vCPUs (Intel Xeon).", "rev-vdW-DF2 relaxation, 2 runs (86 atoms): 291 to 615 s each on 8 vCPUs (AMD EPYC, Intel Xeon).", "rev-vdW-DF2 single point, 2 runs (86 atoms): 72 to 98 s each on 8 vCPUs (AMD EPYC).", "vdW-DF2 relaxation, 2 runs (86 atoms): 718 to 825 s each on 8 vCPUs (AMD EPYC, Intel Xeon).", "vdW-DF2 single point, 2 runs (86 atoms): 137 to 258 s each on 8 vCPUs (Intel Xeon)."]}